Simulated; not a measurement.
{"title": "On HfF₄(100), NbCl₅ hands one Cl to one Hf atom, and leaves with one of the surface's halogen atoms", "sort": "barrier of a ligand exchange", "process": "A model of a step in thermal atomic layer etching. Materials and reagents are varied systematically, so this pair needn't be a known or workable etch.", "equation": "F* + NbCl₅ → Cl* + NbFCl₄", "notation": "A star marks what is bound to the surface. Each gas is the one written molecule, though some would condense or form dimers, as those of Al and Ga do strongly.", "surface": "HfF₄(100). The reacting atom is one of the top Hf atoms, chosen for its low coordination. It starts with 6 F as neighbours, of which 1 F is terminal. Only paths that hand the ligand to that atom were searched.", "series": [{"series": "On fluorides and fluorinated surfaces, NbCl₅ hands one Cl to a metal atom, and leaves with one of the surface's halogen atoms", "what_changes": "the surface", "here": "HfF₄(100)"}, {"series": "On surfaces of HfF₄, NbCl₅ hands one Cl to a metal atom, and leaves with one of the surface's halogen atoms", "what_changes": "the face or the site", "here": "HfF₄(100)"}, {"series": "On HfF₄(100), a reagent hands one Cl to one Hf atom, and leaves with one of the surface's halogen atoms", "what_changes": "the reagent", "here": "NbCl₅"}], "method": {"slab": "The slab was cut from the crystal, at r²SCAN+rVV10's lattice, as a stoichiometric and nonpolar one whose ending the learned potential PET-MAD chose. Both its sides were relaxed in r²SCAN+rVV10 before its lowest atoms were held. For this record DFT relaxed all but the 54 held atoms of the slab's 160 (Hf₃₂F₁₂₈), in a periodic cell of 12.51 by 12.51 Å at 104° (1.52 nm²) that is 30 Å high.", "dft": "Plane-wave PAW DFT, with a cutoff of 570 eV (around which the plane waves fade out), the Γ point alone, Gaussian smearing of 0.02 eV and a dipole correction. Each gas is one molecule in a box, at the same cutoff. Structures were converged on r²SCAN+rVV10's own forces, to 0.03 eV/Å unless a doubt says otherwise, by our optimiser, in which a learned potential only chooses the next point. Each energy is then a single point with a search for lower electronic states, magnetic ones included. The values in HSE06-D3(BJ), rev-vdW-DF2, RPBE and ωB97M-V are such single points on r²SCAN+rVV10's structures, and not those methods' own minima or saddles. RPBE has no dispersion term, so can put a state that dispersion binds, as it does a large adsorbed molecule, far too high.", "search": "Paths were searched with the potential PET-MAD (PET-MAD-S 1.6, learned from r²SCAN without spin), with D3(BJ) added. From 75 choices of reacting atoms it relaxed 224 poses with the bonds half made, tried to climb from 38 of them to saddles, and drove the bonds from 20 other starts, and found 28 paths, repeats included. The choices were of these sorts: Nb goes to a terminal F of the same Hf atom; Nb goes to a terminal F that isn't bonded to that Hf atom; Nb goes to a bridging F of the same Hf atom; Nb goes to a bridging F that isn't bonded to that Hf atom. 3 of the lowest paths were then tried in the DFT run that gave the path that was first chosen. Each saddle has a negative curvature in DFT, and was followed down on both sides. A lower path, or another reaction altogether, may exist. Any barrier between the gas and the path's start wasn't searched for in DFT. Where a path's products lie above its saddle, it was ranked mostly by their energy in the potential. The potential also searched for deeper bound states, from about 30 starts in which the ligand had already passed.", "zero_point_terms": "They are harmonic, from the vibrations of 13 atoms at and around the reacting bonds, with all the others held.", "warnings": "The optimiser's points go through the program's interface for dynamics, which can warn of a trajectory's energy whenever the search jumps to an unrelated structure. A real change of electronic state at a given structure shows against its single point, and is then listed as a doubt."}, "known_errors": ["This sort missed our check against the temperatures at which chlorosilanes begin to exchange Cl for F on fluoride powders, which tests only an order. Over 14 cases, the path's highest point over the free reagent in r²SCAN+rVV10 put 16 of 22 like pairs (73%) in the measured order, where the mark was 75% and chance gives 50%. No other reagent or sort of surface was tested. Si(CH₃)₄, which doesn't react, lay above SiCl₄ on 5 of the 5 fluorides that have both values, where the mark was 5 of 6. No single step's measured barrier was found.", "A search with twice the effort and another seed led DFT to a highest saddle or a product over 0.1 eV lower in 8 of 28 repeated cases (by up to 1.19 eV), and to another sort of outcome in 3. On bare oxides alone, it found a lower one in 4 of 7. A finer k-mesh changed 14 cases' energies by 0.003 eV on average (0.4% of their mean size), and by at most 0.01.", "Molecules and crystals passed our check of the changes between like cases, against measured or tabulated enthalpies, which include the vibrations that these energies lack. r²SCAN+rVV10's mean errors, with their shares of the enthalpies' mean size, were 0.17 eV (5%) for 19 sublimations of halides, 0.10 eV (9%) for 13 gaseous dimers and adducts, 0.31 eV (33%) for 9 gas reactions that each exchange two to four F for Cl (half of it from InF₃ alone) and 0.33 eV (35%) for 4 reactions that form gaseous acetylacetonates. In the first two groups its values mostly lie above the enthalpies. On r²SCAN+rVV10's structures the four shares were 4, 8, 50 and 52% in HSE06-D3(BJ); 11, 10, 39 and 46% in rev-vdW-DF2; 43, 42, 41 and 53% in RPBE; 4, 5, 35 and 24% in ωB97M-V.", "Energies are electronic ones, extrapolated to no smearing, with no zero-point, thermal or entropy terms and no spin–orbit coupling. They hold for this slab and coverage, and the slab's size wasn't varied for this case."], "reacting_bonds": {"site_and_mechanism": "Nb goes to a terminal F of the same Hf atom", "bonds_to_form": ["Cl165–Hf30", "Nb161–F148"], "bonds_to_break": ["Nb161–Cl165"], "bonds_free_to_break_or_stay": ["F148–Hf30"]}, "outcome": "One saddle was found on the path. This path's largest rise is from the adsorbed complex to the products apart. Off this path, a larger rise is the leaving molecule's desorption (with any later settling of the surface), after the exchange, from the most strongly bound state that a separate search found. ", "values": [{"quantity": "barrier", "definition": "The energy of the saddle less that of the adsorbed complex. The path itself starts 0.18 eV above the latter, and no barrier between those two was calculated.", "eV": {"r²SCAN+rVV10": 0.42, "HSE06-D3(BJ)": 0.38, "rev-vdW-DF2": 0.38, "RPBE": 0.25, "ωB97M-V": 0.4}, "agreement": "The slab's 4 methods with dispersion span 0.04 eV, or 10% of r²SCAN+rVV10's value.", "zero_point_term_to_add_eV": {"r²SCAN+rVV10": 0.0}}, {"quantity": "saddle's energy from the gas", "definition": "The energy of the saddle less that of the reactants apart. It's negative where the saddle lies below the gas's level.", "eV": {"r²SCAN+rVV10": -0.92, "HSE06-D3(BJ)": -0.88, "rev-vdW-DF2": -0.58, "RPBE": 0.58, "ωB97M-V": -1.0}, "agreement": "The slab's 4 methods with dispersion agree on the sign, and span 0.42 eV, or 46% of r²SCAN+rVV10's value. RPBE, without dispersion, has the opposite sign to r²SCAN+rVV10.", "zero_point_term_to_add_eV": {"r²SCAN+rVV10": 0.04}}, {"quantity": "reverse barrier", "definition": "The energy of the saddle less that of the path's end.", "eV": {"r²SCAN+rVV10": 0.09, "HSE06-D3(BJ)": 0.08, "rev-vdW-DF2": 0.11, "RPBE": 0.16, "ωB97M-V": 0.13}, "agreement": "The slab's 4 methods with dispersion span 0.05 eV.", "zero_point_term_to_add_eV": {"r²SCAN+rVV10": 0.0}}, {"quantity": "largest rise", "definition": "Each method's own largest rise from one state to a later one, between the reactants and the products, among the path's states that it calculated. In r²SCAN+rVV10 it's from the adsorbed complex to the products apart.", "eV": {"r²SCAN+rVV10": 1.33, "HSE06-D3(BJ)": 1.27, "rev-vdW-DF2": 0.99, "RPBE": 0.58, "ωB97M-V": 1.34}, "agreement": "The slab's 4 methods with dispersion span 0.35 eV, or 26% of r²SCAN+rVV10's value.", "zero_point_term_to_add_eV": {"r²SCAN+rVV10": -0.04}}, {"quantity": "adsorption energy", "definition": "The energy of the adsorbed complex less that of the reactants apart. It's negative where the gas binds. That state is a chemically bound adduct, with Nb161–F141 formed. Only places near the reacting sites were searched.", "eV": {"r²SCAN+rVV10": -1.34, "HSE06-D3(BJ)": -1.26, "rev-vdW-DF2": -0.96, "RPBE": 0.34, "ωB97M-V": -1.4}, "agreement": "The slab's 4 methods with dispersion agree on the sign, and span 0.44 eV, or 33% of r²SCAN+rVV10's value. RPBE, without dispersion, has the opposite sign to r²SCAN+rVV10.", "zero_point_term_to_add_eV": {"r²SCAN+rVV10": 0.04}}, {"quantity": "reaction energy", "definition": "The energy of the products apart less that of the reactants apart. It's negative where the step releases energy. The surface after was relaxed from this path's end, and may not be in its lowest form.", "eV": {"r²SCAN+rVV10": -0.01, "HSE06-D3(BJ)": 0.01, "rev-vdW-DF2": 0.03, "RPBE": 0.1, "ωB97M-V": -0.06}, "agreement": "The slab's 4 methods with dispersion lie on both sides of zero, and span 0.09 eV.", "zero_point_term_to_add_eV": {"r²SCAN+rVV10": 0.0}}, {"quantity": "reaction energy before anything leaves", "definition": "The energy of the path's end less that of the reactants apart.", "eV": {"r²SCAN+rVV10": -1.02, "HSE06-D3(BJ)": -0.96, "rev-vdW-DF2": -0.69, "RPBE": 0.42, "ωB97M-V": -1.14}, "agreement": "The slab's 4 methods with dispersion agree on the sign, and span 0.45 eV, or 44% of r²SCAN+rVV10's value. RPBE, without dispersion, has the opposite sign to r²SCAN+rVV10.", "zero_point_term_to_add_eV": {"r²SCAN+rVV10": 0.04}}, {"quantity": "desorption energy of what leaves", "definition": "The energy of the products apart less that of the path's end. It includes the surface's relaxation afterwards, and no barrier to it was searched for.", "eV": {"r²SCAN+rVV10": 1.01, "HSE06-D3(BJ)": 0.97, "rev-vdW-DF2": 0.72, "RPBE": -0.32, "ωB97M-V": 1.08}, "agreement": "The slab's 4 methods with dispersion agree on the sign, and span 0.36 eV, or 36% of r²SCAN+rVV10's value. RPBE, without dispersion, has the opposite sign to r²SCAN+rVV10.", "zero_point_term_to_add_eV": {"r²SCAN+rVV10": -0.04}}, {"quantity": "energy of the deepest bound state that a separate search found", "definition": "From the reactants apart. The potential proposed it, and DFT relaxed it. The way into it wasn't calculated. In it the exchange is done, and the molecule that is to leave is still adsorbed. It has the bonds Hf30–F148 2.08, Hf30–Cl163 2.33, F141–Nb161 2.22, F148–Nb161 2.11, Nb161–Cl162 2.29, Nb161–Cl164 2.29, Nb161–Cl165 2.24 and Nb161–Cl166 2.25 Å.", "eV": {"r²SCAN+rVV10": -1.6, "HSE06-D3(BJ)": -1.46, "rev-vdW-DF2": -1.12, "RPBE": 0.36, "ωB97M-V": -1.67}, "agreement": "The slab's 4 methods with dispersion agree on the sign, and span 0.55 eV, or 34% of r²SCAN+rVV10's value. RPBE, without dispersion, has the opposite sign to r²SCAN+rVV10."}, {"quantity": "rise from that state", "definition": "The energy of the leaving gas and the surface after the step, less that state's. It is the leaving molecule's desorption (with any later settling of the surface), after the exchange, from the most strongly bound state that a separate search found. It matters only if the molecule reaches that state. The other values count from the path's own states.", "eV": {"r²SCAN+rVV10": 1.59, "HSE06-D3(BJ)": 1.46, "rev-vdW-DF2": 1.15, "RPBE": -0.27, "ωB97M-V": 1.61}, "agreement": "The slab's 4 methods with dispersion span 0.46 eV, or 29% of r²SCAN+rVV10's value. RPBE, without dispersion, has the opposite sign to r²SCAN+rVV10."}], "rate_constants": {"about": "log₁₀ of rates in s⁻¹ over one saddle at one site, by harmonic transition-state theory. Each takes its method's energies, and r²SCAN+rVV10's quantum vibrations of the atoms that the zero-point terms cover, with those under 50 cm⁻¹ raised to that. The spread is that of the methods with dispersion. It isn't the whole error, since tunnelling, other paths, anharmonic motion and the other atoms' entropy are left out. None is given where a barrier is too low for the theory, or from a molecule that the method binds by under 3kT. They haven't been checked against measurements, and aren't rates of growth or etching.", "tables": [{"of": "From the gas over the saddle. It's for a free site and an ideal gas at 1 Torr, and holds while adsorbed molecules mostly desorb again. None is given where they would mostly fill the site. The products lie above this saddle, so the whole step can be far slower.", "rates": [{"celsius": 250, "log10_per_second": {"r²SCAN+rVV10": null, "HSE06-D3(BJ)": null, "rev-vdW-DF2": 4.2, "RPBE": -7.0, "ωB97M-V": null}}, {"celsius": 350, "log10_per_second": {"r²SCAN+rVV10": null, "HSE06-D3(BJ)": null, "rev-vdW-DF2": 3.4, "RPBE": -6.0, "ωB97M-V": null}}]}, {"of": "From the adsorbed complex over the saddle. The molecule can desorb instead, so this doesn't rank gases by how readily they react. The products lie above this saddle, so the whole step can be far slower.", "rates": [{"celsius": 150, "log10_per_second": {"r²SCAN+rVV10": 7.4, "HSE06-D3(BJ)": 7.9, "rev-vdW-DF2": 7.8, "RPBE": null, "ωB97M-V": 7.6}, "spread_in_decades": 0.5}, {"celsius": 250, "log10_per_second": {"r²SCAN+rVV10": 8.4, "HSE06-D3(BJ)": 8.7, "rev-vdW-DF2": 8.7, "RPBE": null, "ωB97M-V": 8.5}, "spread_in_decades": 0.3}, {"celsius": 350, "log10_per_second": {"r²SCAN+rVV10": 9.0, "HSE06-D3(BJ)": 9.3, "rev-vdW-DF2": 9.3, "RPBE": null, "ωB97M-V": 9.2}, "spread_in_decades": 0.3}]}, {"of": "Backwards from the path's end over the saddle. The molecule can desorb instead, so this doesn't rank gases by how readily they react.", "rates": [{"celsius": 150, "log10_per_second": {"r²SCAN+rVV10": 10.9, "HSE06-D3(BJ)": 11.0, "rev-vdW-DF2": 10.7, "RPBE": null, "ωB97M-V": 10.4}, "spread_in_decades": 0.6}, {"celsius": 250, "log10_per_second": {"r²SCAN+rVV10": 11.1, "HSE06-D3(BJ)": 11.2, "rev-vdW-DF2": 11.0, "RPBE": null, "ωB97M-V": 10.7}, "spread_in_decades": 0.5}, {"celsius": 350, "log10_per_second": {"r²SCAN+rVV10": 11.3, "HSE06-D3(BJ)": 11.3, "rev-vdW-DF2": 11.1, "RPBE": null, "ωB97M-V": 10.9}, "spread_in_decades": 0.4}]}]}, "notes": ["The bond Nb161–F148 is already made at the path's start, so the reagent is chemically bound there, and any barrier to that bond's forming is unknown."], "states": {"about": "All of these are r²SCAN+rVV10's, unless a key names another method. An atom's number is its place in the cell, and a bonded neighbour is any atom within about 1.3 times the sum of the covalent radii, which at a saddle can be a mere contact. Energies count from the surface before the step, with any arriving gas far away. An imaginary wavenumber is from DFT's curvature along a direction that the optimiser's model gave, so its size is a lower limit. A slab's gap and edges are those of the whole thin slab at its k-points, surface states and underside included, so they aren't the material's own. Where a molecule has no bound empty level, its LUMO is a state of its box. The dipole is the whole cell's, and is positive where its positive end is on top.", "in_order": [{"state": "the surface before the step", "is": "a minimum", "lengths_Å": {"F148–Hf30": 1.87}, "bonded_neighbours_Å": {"Hf30": "F148 1.87, F128 2.01, F134 2.02, F117 2.02, F139 2.04, F109 2.11", "F148": "Hf30 1.87"}, "bader_charges_e": {"Hf30": 2.91, "F148": -0.66}, "gap_eV": {"r²SCAN+rVV10": 6.04, "HSE06-D3(BJ)": 7.61}, "band_edges_from_the_vacuum_eV": {"r²SCAN+rVV10": {"highest_filled": -10.82, "lowest_empty": -4.78}, "HSE06-D3(BJ)": {"highest_filled": -11.98, "lowest_empty": -4.38}}, "dipole_e_Å": 0.0}, {"state": "the arriving gas", "is": "a molecule of NbCl₅", "lengths_Å": {"Nb161–Cl165": 2.27}, "bonded_neighbours_Å": {"Nb161": "Cl165 2.27, Cl164 2.27, Cl166 2.27, Cl163 2.32, Cl162 2.32", "Cl165": "Nb161 2.27"}, "bader_charges_e": {"Nb161": 2.41, "Cl165": -0.47}, "homo_lumo_gap_eV": {"r²SCAN+rVV10": 3.18, "HSE06-D3(BJ)": 4.05}}, {"state": "the adsorbed complex", "is": "a minimum off the path, the lowest that was found with the gas whole, which may lie at another site", "energy_eV": -1.34, "lengths_Å": {"Nb161–Cl165": 2.26, "Nb161–F141": 2.21, "Cl164–Hf30": 2.62}, "bonded_neighbours_Å": {"Hf30": "F148 1.87, F117 2.06, F134 2.07, F128 2.08, F139 2.09, F109 2.11, Cl164 2.62", "F141": "Hf21 2.00, Nb161 2.21", "Nb161": "F141 2.21, Cl166 2.24, Cl165 2.26, Cl162 2.29, Cl163 2.30, Cl164 2.60", "Cl164": "Nb161 2.60, Hf30 2.62", "Cl165": "Nb161 2.26"}, "bader_charges_e": {"Hf30": 2.89, "F141": -0.75, "Nb161": 2.48, "Cl164": -0.63, "Cl165": -0.43, "sum over the atoms from the gas": 0.11}, "gap_eV": {"r²SCAN+rVV10": 3.16, "HSE06-D3(BJ)": 4.06}, "dipole_e_Å": 0.61, "other_bonds_since_the_reactants": "Hf30–Cl164 and F141–Nb161 formed"}, {"state": "the path's start", "is": "a minimum", "energy_eV": -1.16, "lengths_Å": {"Cl165–Hf30": 2.56, "Nb161–F148": 2.2, "Nb161–Cl165": 2.62, "F148–Hf30": 2.02}}, {"state": "the saddle", "is": "a saddle", "energy_eV": -0.92, "lengths_Å": {"Cl165–Hf30": 2.41, "Nb161–F148": 2.1, "Nb161–Cl165": 3.53, "F148–Hf30": 2.08}, "angles_deg": {"Nb161–Cl165–Hf30": 78, "F148–Hf30–Cl165": 86, "Cl165–Nb161–F148": 60, "Hf30–F148–Nb161": 134}, "imaginary_wavenumber_per_cm": 45, "bonded_neighbours_Å": {"Hf30": "F109 2.02, F117 2.06, F128 2.06, F134 2.07, F148 2.08, F139 2.12, Cl165 2.41", "F148": "Hf30 2.08, Nb161 2.10", "Nb161": "F148 2.10, Cl164 2.22, Cl162 2.25, Cl166 2.26, Cl163 2.26", "Cl165": "Hf30 2.41"}, "bader_charges_e": {"Hf30": 2.88, "F148": -0.75, "Nb161": 2.47, "Cl165": -0.63}, "gap_eV": {"r²SCAN+rVV10": 2.37, "HSE06-D3(BJ)": 3.34}, "dipole_e_Å": 0.92}, {"state": "the path's end", "is": "a minimum", "energy_eV": -1.02, "lengths_Å": {"Cl165–Hf30": 2.4, "Nb161–F148": 2.1, "Nb161–Cl165": 4.45, "F148–Hf30": 2.06}, "bonded_neighbours_Å": {"Hf30": "F109 2.01, F148 2.06, F117 2.06, F128 2.07, F139 2.11, F134 2.11, Cl165 2.40", "F148": "Hf30 2.06, Nb161 2.10", "Nb161": "F148 2.10, Cl164 2.23, Cl163 2.24, Cl162 2.24, Cl166 2.26", "Cl165": "Hf30 2.40"}, "bader_charges_e": {"Hf30": 2.87, "F148": -0.75, "Nb161": 2.47, "Cl165": -0.63}, "gap_eV": {"r²SCAN+rVV10": 2.15, "HSE06-D3(BJ)": 3.13}, "dipole_e_Å": 1.12}, {"state": "the surface after the step", "is": "a minimum", "lengths_Å": {"Cl165–Hf30": 2.3}, "bonded_neighbours_Å": {"Hf30": "F128 2.00, F134 2.02, F117 2.02, F139 2.03, F109 2.11, Cl165 2.30", "Cl165": "Hf30 2.30"}, "bader_charges_e": {"Hf30": 2.82, "Cl165": -0.57}, "gap_eV": {"r²SCAN+rVV10": 4.67, "HSE06-D3(BJ)": 5.76}, "band_edges_from_the_vacuum_eV": {"r²SCAN+rVV10": {"highest_filled": -9.39, "lowest_empty": -4.73}, "HSE06-D3(BJ)": {"highest_filled": -10.08, "lowest_empty": -4.32}}, "dipole_e_Å": 0.05}, {"state": "the leaving gas", "is": "a molecule of NbCl₄F", "lengths_Å": {"Nb161–F148": 1.87}, "bonded_neighbours_Å": {"F148": "Nb161 1.87", "Nb161": "F148 1.87, Cl162 2.27, Cl164 2.27, Cl163 2.27, Cl166 2.32"}, "bader_charges_e": {"F148": -0.61, "Nb161": 2.54}, "homo_lumo_gap_eV": {"r²SCAN+rVV10": 3.64, "HSE06-D3(BJ)": 4.54}}]}, "structures": {"about": "Positions in Å of the reacting groups and the atoms that hold them, with the vacuum along +z. The minima and saddles are r²SCAN+rVV10's. The slab is periodic in its plane, so two bonded atoms may be printed a cell apart.", "the path's start": "Hf30 4.23 6.52 17.87; F109 5.39 5.98 16.27; F117 3.87 4.51 18.03; F128 5.83 7.75 18.08; F134 3.58 8.34 17.21; F139 2.82 6.10 16.41; F148 2.73 6.86 19.18; Nb161 3.21 6.88 21.33; Cl162 2.41 4.73 21.24; Cl163 4.36 8.81 20.80; Cl164 1.22 7.88 21.64; Cl165 5.27 5.82 20.11; Cl166 4.03 6.72 23.41", "the saddle": "Hf30 4.30 6.50 17.83; F109 5.37 5.98 16.20; F117 3.78 4.52 18.03; F128 5.75 7.97 17.92; F134 3.46 8.30 17.24; F139 2.81 6.08 16.40; F148 2.83 6.81 19.27; Nb161 2.86 6.98 21.36; Cl162 2.82 4.72 21.31; Cl163 4.36 8.62 20.97; Cl164 0.79 7.77 21.25; Cl165 5.69 5.75 19.65; Cl166 3.14 7.07 23.60", "the path's end": "Hf30 4.37 6.43 17.78; F109 5.32 6.04 16.05; F117 3.57 4.58 18.22; F128 5.72 7.99 18.00; F134 3.47 8.25 17.19; F139 2.82 6.04 16.40; F148 3.39 7.00 19.50; Nb161 3.24 7.60 21.51; Cl162 3.62 5.43 21.92; Cl163 4.99 8.91 21.01; Cl164 1.17 8.20 20.95; Cl165 6.15 5.38 18.99; Cl166 3.10 8.23 23.67", "the deeper bound state": "Hf30 4.21 6.54 17.87; F109 5.44 5.96 16.25; F117 3.94 4.50 18.07; F128 5.72 7.99 17.90; F134 3.51 8.28 17.01; F139 2.85 6.02 16.38; F141 7.89 7.73 19.41; F148 5.64 5.97 19.26; Nb161 6.95 6.37 20.88; Cl162 5.61 8.21 21.16; Cl163 2.65 6.89 19.55; Cl164 8.23 4.88 19.70; Cl165 5.81 4.91 22.15; Cl166 8.55 6.97 22.35"}, "run_times": ["search for a molecule's low forms with the learned potential OrbMol-v2, 2 runs (6 atoms): 14 to 24 s each on 8 vCPUs (AMD EPYC, Intel Xeon).", "search for the step's paths with the learned potential PET-MAD and D3(BJ) (166 atoms): 7,932 s on 16 vCPUs (AMD EPYC).", "r²SCAN+rVV10 relaxation, with the learned potential PET-MAD choosing the steps, 18 runs (160 to 166 atoms): 63 to 596 s each on 16 vCPUs (AMD EPYC, AMD EPYC 9755, Intel Xeon, Intel Xeon 6975P-C).", "r²SCAN+rVV10 single point, with a search for lower electronic states, 27 runs (160 to 166 atoms): 126 to 567 s each on 16 vCPUs (AMD EPYC, AMD EPYC 9755, Intel Xeon, Intel Xeon 6975P-C).", "r²SCAN+rVV10 relaxation of a molecule in the DFT code, with the learned potential PET-MAD choosing the steps, 3 runs (6 atoms): 43 to 72 s each on 8 vCPUs (AMD EPYC, Intel Xeon).", "r²SCAN+rVV10 single point of a molecule in the DFT code, with a search for lower electronic states, 6 runs (6 atoms): 46 to 203 s each on 8 vCPUs (AMD EPYC, Intel Xeon).", "r²SCAN+rVV10 search for saddles and their ends in the DFT code, with the learned potential PET-MAD choosing the steps, 2 runs (166 atoms): 1,605 to 6,254 s each on 16 vCPUs (AMD EPYC 9755, Intel Xeon).", "rev-vdW-DF2 single point of a molecule in the DFT code, with a search for lower electronic states, 4 runs (6 atoms): 44 to 155 s each on 8 vCPUs (AMD EPYC, Intel Xeon).", "RPBE single point of a molecule in the DFT code, with a search for lower electronic states, 4 runs (6 atoms): 21 to 129 s each on 8 vCPUs (AMD EPYC, Intel Xeon).", "HSE06-D3(BJ) single point of a molecule in the DFT code, with a search for lower electronic states, 2 runs (6 atoms): 22 to 169 s each on 8 vCPUs (AMD EPYC, Intel Xeon).", "ωB97M-V single point of a molecule in the DFT code, with a search for lower electronic states, 2 runs (6 atoms): 125 to 376 s each on 8 vCPUs (Intel Xeon).", "rev-vdW-DF2 single point, with a search for lower electronic states, 5 runs (160 to 166 atoms): 73 to 100 s each on 16 vCPUs (AMD EPYC).", "RPBE single point, with a search for lower electronic states, 5 runs (160 to 166 atoms): 57 to 75 s each on 16 vCPUs (AMD EPYC).", "HSE06-D3(BJ) single point, with a search for lower electronic states, 3 runs (160 to 166 atoms): 26 to 29 s each on one H100.", "ωB97M-V single point, with a search for lower electronic states, 3 runs (160 atoms): 65 to 73 s each on one H200.", "rev-vdW-DF2 single points on 5 structures in the DFT code, with a search for lower electronic states (166 atoms): 1,030 s on 16 vCPUs (Intel Xeon).", "RPBE single points on 5 structures in the DFT code, with a search for lower electronic states (166 atoms): 442 s on 16 vCPUs (Intel Xeon).", "HSE06-D3(BJ) single points on 5 structures in the DFT code, with a search for lower electronic states (166 atoms): 8,511 s on 16 vCPUs (Intel Xeon).", "a run of the DFT code that needed more memory (166 atoms): 18,746 s on 16 vCPUs (AMD EPYC).", "ωB97M-V single points on 5 structures in the DFT code, with a search for lower electronic states (166 atoms): 380 s on one H100.", "r²SCAN+rVV10 force constants by finite differences in the DFT code, 10 runs (160 to 166 atoms): 487 to 4,398 s each on 16 vCPUs (AMD EPYC, AMD EPYC 9755, Intel Xeon).", "r²SCAN+rVV10 force constants by finite differences in the DFT code, 2 runs (6 atoms): 137 to 352 s each on 8 vCPUs (AMD EPYC, Intel Xeon).", "ωB97M-V single point, with a search for lower electronic states, 2 runs (166 atoms): 75 s each on one H100.", "search for bound states with the learned potential PET-MAD and D3(BJ), 2 runs (166 atoms): 418 to 487 s each on 16 vCPUs (AMD EPYC).", "rev-vdW-DF2 single points on 3 structures in the DFT code, with a search for lower electronic states (166 atoms): 549 s on 16 vCPUs (AMD EPYC 9755).", "RPBE single points on 3 structures in the DFT code, with a search for lower electronic states (166 atoms): 400 s on 16 vCPUs (Intel Xeon 6975P-C).", "HSE06-D3(BJ) single points on 3 structures in the DFT code, with a search for lower electronic states (166 atoms): 87 s on one H100.", "ωB97M-V single points on 3 structures in the DFT code, with a search for lower electronic states (166 atoms): 218 s on one H100.", "HSE06-D3(BJ) single point, with a search for lower electronic states, 2 runs (160 atoms): 26 to 29 s each on one H200.", "search for low forms with the learned potential PET-MAD and D3(BJ) (160 atoms): 2,476 s on 16 vCPUs (AMD EPYC).", "r²SCAN+rVV10 relaxation of a molecule in the DFT code, with the learned potential OrbMol-v2 choosing the steps, 3 runs (6 atoms): 25 to 32 s each on 16 vCPUs (AMD EPYC).", "HSE06-D3(BJ) single point of a molecule in the DFT code, with a search for lower electronic states, 2 runs (6 atoms): 12 to 18 s each on one H200.", "ωB97M-V single point of a molecule in the DFT code, with a search for lower electronic states, 2 runs (6 atoms): 17 to 22 s each on one H200."]}